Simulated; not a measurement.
{"formula": "CeNp5P6", "space_group": "C2/m", "property": "magnetic ground state among collinear orders", "method": {"name": "r²SCAN", "program": "dft", "known_error": "On compounds of Ce, Yb and the actinides in our tests, it told rightly whether a magnet has a net moment or is an antiferromagnet in 29 of 41, and gave moments to 30 of 43 that have no magnetic order."}, "notes": ["The moments are spins alone, and a site's is that within a sphere whose radius is about 0.4 of its atom's shortest bond.", "A label such as Np1 counts that element's sites, in the structure's order.", "r²SCAN leaves the 4f electron of trivalent Ce at the Fermi level, which can make an insulator a metal. A partly filled 4f shell has several states in r²SCAN, and a calculation can end in one that is up to 0.1 eV per atom above the lowest.", "A partly filled 5f shell has several states in r²SCAN, and a calculation can end in one that is up to 0.1 eV per atom above the lowest, with another gap and another ranking of the magnetic orders. In our tests, r²SCAN's volumes for metals with moments on uranium, plutonium or americium ran from 6% too small to 15% too large.", "The moments on neptunium are the spins alone, without the orbital moment, which opposes the spin and is usually as large or larger. The real moments on neptunium, and their order, may be quite different, and in many such metals they vanish.", "Spin–orbit coupling, which is left out, splits the 5f bands of neptunium, and DFT can miss strong correlation in them, so the real states at the Fermi level may be quite different.", "r²SCAN can give a metal moments that are too large, or that the real one lacks, and can choose the wrong order.", "The moment on Ce is the spin alone, without the orbital moment, which opposes the spin and is usually larger."], "caution": "Some of these results are doubtful; see the notes after them.", "values": {"magnetic_order": "ferrimagnetic", "kind_of_order_is_decided_in_this_method": false, "net_moment_μB_per_formula_unit": 18.6, "magnetisation_T": 0.74, "site_moments_μB": {"Ce": -0.81, "Np1": 3.55, "Np2": 3.57, "Np3": 3.56, "P1": -0.1, "P2": -0.1}, "spin_polarisation_at_fermi_level_percent": -42, "list_of_orders": [{"order": "the ground state's order (spins opposed in none of the Np2–Np2 pairs at 4.06 Å, none of the Np2–Np3 pairs at 4.07 Å, none of the Ce–Ce pairs at 7.15 Å and all of the Ce–Np1 pairs at 4.07 Å)", "energy_meV_per_magnetic_atom": -5.7}, {"order": "parallel spins", "energy_meV_per_magnetic_atom": 0}, {"order": "spins opposed in half of the Np2–Np2 pairs at 4.06 Å, none of the Np2–Np3 pairs at 4.07 Å, all of the Ce–Ce pairs at 7.15 Å and none of the Ce–Np1 pairs at 4.07 Å", "energy_meV_per_magnetic_atom": 10.7}, {"order": "spins opposed in all of the Np2–Np2 pairs at 4.06 Å, half of the Np2–Np3 pairs at 4.07 Å, none of the Ce–Ce pairs at 7.15 Å and half of the Ce–Np1 pairs at 4.07 Å", "energy_meV_per_magnetic_atom": 38}]}, "structure": {"cell": {"a": 7.027, "b": 12.385, "c": 7.135, "beta": 109.83}, "sites": [["Ce", "2a", 0, 0, 0], ["Np", "2d", 0, 0.5, 0.5], ["Np", "4g", 0, 0.3323, 0], ["Np", "4h", 0, 0.1653, 0.5], ["P", "4i", 0.2541, 0, 0.7486], ["P", "8j", 0.2467, 0.3317, 0.7476]], "relaxed_in": "r²SCAN", "starting_structure": "a calculated one from the Alexandria database"}, "ground_state": {"method": "r²SCAN", "program": "dft", "energy_above_hull_meV_per_atom": 0}, "notes_on_the_results": {"notes": ["By their coarse meshes of k-points, the list's energies can be several meV off.", "The polarisation is averaged over about 0.1 eV, and is negative since it favours the minority spin.", "The magnetic order is undecided, since the lowest states are too close to rank with confidence. One of them has a net moment of 20.3 μB per formula unit, and the values are for another. Spins are opposed in all of the Ce–Np1 pairs at 4.07 Å and in none of the Np2–Np3 pairs at 4.07 Å.", "This is the lowest state found from 45 collinear starts. The list's distances and energies, per Ce or Np atom, are from rougher runs with fewer k-points, on the structure relaxed from parallel spins. With the two compared states relaxed and with the full k-points, this state lies 1.4 meV per Ce or Np atom below parallel spins. The list leaves out further states, from +12.3 up.", "Its bands and formation energy have no values with spin–orbit coupling, since the further runs for that didn't find the crystal's magnetic state again.", "The sizes of their spin moments in μB with the coupling, and in brackets without it, are: Ce 0.79 (0.86), Np 3.37 (3.56), net 17.64 (20.30) per formula unit."]}}